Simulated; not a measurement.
{"formula": "K2TiF6", "space_group": "P6_3mc", "property": "Seebeck coefficient against doping and temperature", "of": {"carriers": "holes"}, "method": {"name": "Boltzmann equation at a constant relaxation time, on HSE06's bands with spin–orbit coupling", "program": "The DFT code and BoltzTraP2 26.3.1", "known_error": "In our only tests with gaps over 1 eV in r²SCAN, on three oxides and TiCoSb, whose gaps reach 2.2 eV, it fell short of all 14 measured coefficients, typically by a third. Our tests had bands that were fitted to HSE06's levels at fewer k-points. Our checks add no k-points between the lines that a note describes, so a value can occasionally be off by several times what they show, above all where many bands cross near an edge, as in a supercell."}, "notes": ["Each mass is that of one parabolic band with as many holes and the same conductivity or Seebeck coefficient.", "The values without an axis are for grains of all orientations side by side.", "While one sign of carrier conducts, the coefficient depends on how the relaxation time changes with energy, and not on its length. The second set of values has scattering in proportion to the density of states, which in doped crystals missed measurements by more, nearly always falling short, and sometimes had the wrong sign.", "Doping only moves the Fermi level in the static crystal's bands, which is crude at 10²¹ per cm³. Phonon drag and polarons are left out, and whether the crystal can be so doped or so heated isn't calculated.", "The remaining notes are on the crystal's structure and ground state.", "The gap of a halide in r²SCAN is typically 25 to 35% too narrow, by our tests."], "caution": "Some of these results are doubtful; see the notes after them.", "values": {"net_doping_per_cm3": [1e+18, 1e+19, 1e+20, 1e+21], "seebeck_coefficient_microvolt_per_K": {"300 K": [831, 632, 434, 239], "600 K": [897, 698, 500, 302], "900 K": [930, 732, 534, 335]}, "seebeck_coefficient_with_scattering_by_density_of_states_microvolt_per_K": {"300 K": [775, 577, 379, 190], "600 K": [878, 680, 482, 287], "900 K": [927, 729, 531, 334]}, "seebeck_coefficient_by_axis_microvolt_per_K": {"a": {"300 K": [837, 639, 440, 245], "600 K": [902, 704, 506, 308], "900 K": [934, 735, 537, 338]}, "c": {"300 K": [null, null, null, null], "600 K": [null, null, null, null], "900 K": [null, null, null, null]}}, "conductivity_over_relaxation_time_1e18_per_ohm_m_s": {"300 K": [0.0021, 0.021, 0.21, 2.0], "600 K": [0.0014, 0.014, 0.14, 1.3], "900 K": [0.0011, 0.011, 0.11, 1.1]}, "conductivity_over_relaxation_time_by_axis_1e18_per_ohm_m_s": {"a": {"300 K": [0.0021, 0.021, 0.21, 2.0], "600 K": [0.0014, 0.014, 0.14, 1.4], "900 K": [0.0012, 0.012, 0.12, 1.1]}, "c": {"300 K": [null, null, null, null], "600 K": [null, null, null, null], "900 K": [null, null, null, null]}}, "fermi_level_below_the_valence_band_top_eV": {"300 K": [-0.19, -0.13, -0.07, -0.01], "600 K": [-0.44, -0.32, -0.2, -0.08], "900 K": [-0.71, -0.53, -0.35, -0.17]}, "conductivity_mass_in_electron_masses": {"300 K": [13, 13, 14, 14], "600 K": [20, 20, 21, 21], "900 K": [26, 26, 26, 26]}, "seebeck_mass_in_electron_masses": {"300 K": [14, 14, 14, 13], "600 K": [11, 11, 11, 11], "900 K": [9.8, 9.8, 9.8, 9.7]}, "highest_power_factor_over_relaxation_time_1e10_W_per_m_K2_s": {"300 K": 11, "600 K": 12, "900 K": 12}, "doping_at_that_power_factor_per_cm3": {"300 K": 1e+21, "600 K": 1e+21, "900 K": 1e+21}, "seebeck_coefficient_at_that_power_factor_microvolt_per_K": {"300 K": 239, "600 K": 302, "900 K": 335}, "gap_of_these_bands_eV": 7.19}, "structure": {"cell": {"a": 5.784, "c": 9.248}, "sites": [["K", "2a", 0, 0, 0], ["K", "2b", "1/3", "2/3", 0.2263], ["Ti", "2b", "1/3", "2/3", 0.8389], ["F", "6c", 0.1758, 0.8242, 0.731], ["F", "6c", 0.4837, 0.5163, 0.9595]], "relaxed_in": "r²SCAN", "starting_structure": "a calculated one from the Materials Cloud three-dimensional crystals database, as copied in the data set Massive Atomic Diversity"}, "ground_state": {"method": "r²SCAN", "program": "dft", "energy_above_hull_meV_per_atom": 11, "magnetic_order": "none"}, "notes_on_the_results": {"notes": ["The holes are so heavy that they may hop rather than move in bands, which the calculation assumes.", "HSE06's levels were calculated at every k-point. A rough fit to them, from r²SCAN's bands, served only to choose the first of those k-points.", "The bands have a gap of 7.19 eV, against a gap of 5.52 eV in r²SCAN with spin–orbit coupling.", "Within 0.3 eV of their top, the valence bands have maxima at Γ (one valley, shared by 2 bands), at Γ (one valley, 0.04 eV lower), at A (one valley, 0.08 eV lower), at A (one valley, shared by 2 bands, 0.11 eV lower) and further off at other points. Valleys with a barrier of under 15 meV between them count as one. Where two bands cross, the interpolation can make the crossing look like a valley.", "The sums count the calculated bands' states within 1.2 eV of the band edges, with BoltzTraP2's limit on the Fermi function's argument (fd._FD_XMAX) set to 60. For the second set, our script finds the mean squared velocity at each energy in bins of 0.005 meV, on up to eight randomly shifted k-meshes.", "BoltzTraP2 interpolated the bands from 72 k-points that symmetry leaves distinct, and misses further points near the edges by about 1 meV. The crystal's lattice planes lie up to 9.2 Å apart, so each k-point near a band edge was put on a line of 16 across the zone, at right angles to those planes. As a check, the sums were repeated with lines of half as many, and with a Fourier series that is smoother from one line to the next, each time with other random shifts. That changes the given tables of Seebeck coefficients and conductivities by 4% or less, with a coefficient's size taken as at least 86 μV/K and at most 500. Any that it changes by over 5%, or doesn't give, is null, as is an axis's coefficient wherever its conductivity is. So is any mass or power factor that rests on one, or itself changes by over 10%, or whose best doping isn't settled.", "The highest power factor is sought among the dopings of 10¹⁷ to 10²¹ per cm³ that give the coefficient the carriers' own sign, and leave the Fermi level within 0.5 eV of the gap. At 300, 600 and 900 K it is still rising at one of those limits.", "The remaining notes are on the crystal's structure and ground state.", "The crystal lies 11 meV per atom above another structure of this formula, a measured one (COD 2310962) in space group P-3m1."]}, "run_times": {"this_property": ["r²SCAN+SOC single point with band energies, 3 runs (18 atoms, 48 k-points): from 13 s (bands at 6 k-points) to 30 s (bands at 24 k-points) on 16 vCPUs (Intel Xeon), summing to 66 s.", "Gaussian-process model of a hybrid's correction to the bands, 3 runs: 1 s each on 4 vCPUs (AMD EPYC), summing to 3 s.", "HSE06+SOC single point with band energies, 2 runs (18 atoms, 18 k-points, light settings): 3.2 min (bands at 4 k-points) and 3.8 min (bands at 18 k-points) on 16 vCPUs.", "HSE06+SOC single point with band energies, 2 runs (18 atoms, 18 k-points, bands at 48 k-points, light settings): 14 to 19 min each on 16 vCPUs (Intel Xeon).", "BoltzTraP2, band interpolation and Boltzmann transport, 3 runs (18 atoms, 48 bands): from 77 s to 89 s (both of those: 72 irreducible k-points) on 4 vCPUs (AMD EPYC), summing to 4.2 min.", "BoltzTraP2, band interpolation and search for valleys (18 atoms, 48 bands, 24 irreducible k-points): 4 s on 4 vCPUs (AMD EPYC).", "Together these used 11 vCPU-hours."]}}